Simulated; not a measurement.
{"film": "amorphous In–Ga–Zn oxide (In:Ga:Zn = 3:1:1)", "defect": "one added H", "series": "Added H atoms in amorphous In–Ga–Zn oxide (In:Ga:Zn = 3:1:1), from site to site", "method": "Plane-wave PAW DFT in our DFT code, at the one k-point (¼, ¼, ¼) and at the film's own fixed lattice. r²SCAN found the structures, with the middle of a smooth cutoff at 330 eV in the searches and then at 540 eV. HSE06, DD-PBE0 and HISS are single points at those structures, at 510 eV. DD-PBE0 has 1/ε∞ = 0.26 of exact exchange, by the film's calculated ε∞, and HISS is a double range-separated hybrid. An even number of electrons was relaxed without spin, and then tested for a lower magnetic state in r²SCAN, but in the hybrids only at saddles with a narrow gap. \"HSE06, relaxed\" is no single point, but has each structure converged again in HSE06. At each charge DFT relaxed starting structures about the site, and for a full shell that stayed there a learned potential proposed more. The lowest form at the site was taken, which needn't be the lowest in the cell. Where hops were searched, it then settled, step by step, into any lower minimum that it reaches with its electrons kept, either over less than 0.2 eV or, if that minimum is no hop away, by a way no higher than its lowest hop. Values are for the settled form unless they say otherwise. H was searched throughout one sphere, of radius 3.5 Å about an O, so its forms lie at different places. At +1 it's a hydroxyl. At −1 it was searched as H⁻ on metal, and separately as a hydroxyl beside two electrons that metals trap within 4.2 Å of the H, and a level takes the lower of those in each method unless it says otherwise. That second search mostly began by drawing two metals together as the O between them made way. It had no learned potential, hops or settling, so how fast its form arises is unknown, and charge 0 wasn't started from it. A hop moves an O or H by over 1.5 Å to another site, or changes what an H is bonded to. It keeps any trapped electrons at every minimum and saddle on its way, and in r²SCAN has a barrier back of at least 0.15 eV. Its barrier is r²SCAN's highest saddle over the start, with no zero-point energy or correction for images. Where it has several, those within 0.1 eV of that one were tested too, and some lower ones, as where its prefactor is large. Its rate adds the waiting time over any of them that lengthens the wait by a quarter or more in some method. An untested one may still be the slowest. A rate is along that one way, and counts no time in any minimum but the start. A hop's end may fall further. A single hop may be undone, so these aren't the activation energies of diffusion. Climbing-image nudged elastic bands (NEBs) ran towards the likeliest neighbouring minima. A saddle was sought at each hump, and any that converged was relaxed down both sides, until saddles, or NEBs with no hump, joined the two ends, or a few rounds had run. The lowest hops found are given, with each sort of end in turn. Rates are from harmonic transition-state theory with quantum modes and no thermal expansion, times Skodje and Truhlar's tunnelling factor for a parabolic barrier. A prefactor is one saddle's rate divided by exp(−barrier/kT), so it includes the zero-point energy, which the barrier leaves out. Every method's rate has r²SCAN's prefactor, in which any other mode within 15 cm⁻¹ of zero counts as 15. The modes are the whole cell's, at the lower cutoff. Structures and charges are r²SCAN's. In, Ga and Zn count as bonded to O within 2.65, 2.35 and 2.5 Å, and to H within 2.45, 2.2 and 2.25. A bond to O is broken or made if it passes that by 0.15 Å on both sides. Coordinates are in Å from the O, the vacant site, the H or the middle of two H.", "film's_making": "The film is modelled by 8 cubic, periodic and stoichiometric cells of 168 atoms, with no surface and no hydrogen of their own. A learned potential cooled each from a melt, at 10 K/ps from 1,900 to 700 K, at no pressure. r²SCAN relaxed the cells to zero pressure, though a cube keeps a shear stress of about 1 GPa, and aged them: it put a vacancy (neutral, and +2) or a proton at each O, or a hydride beside each metal atom, relaxed, undid that and relaxed again, and kept any form that was over 0.04 eV lower with no O–O or metal–metal bond. A wider search can still find lower ones. A sputtered or ALD film isn't made so, and its structure may differ.", "known_errors": "At 34 sites r²SCAN's search was repeated with twice the effort and another seed. Of their 50 lowest barriers, 37 stayed within 0.05 eV. The rest moved by a median of 24%, and three several-fold, mostly as the defect began in another form. At the full cutoff and with opposite finite differences, 12 hops' r²SCAN prefactors moved by 0.08 of a decade (root mean square; 20%), but the harmonic approximation itself wasn't tested. Converged again in cells eight times as large, in r²SCAN at the lower cutoff, 61 barriers moved by 0.10 eV (root mean square; 12% of their mean), and most where the defect rearranges the film widely. Nine more had saddles whose filled level lay over r²SCAN's conduction edge or within 0.3 eV of it, and at least four of those ionised. Even with their electrons kept at the defect, the nine fell by 25% on average (17% in HSE06 at those structures), and two by over 75%. At the same structures, 31 r²SCAN barriers differed in VASP by 0.05 eV (root mean square; 6%). Against the RPA at the same structures, 36 barriers of defects with H were on average 12% lower in r²SCAN, and 7 to 8% in HSE06 and DD-PBE0, while HISS's scattered by 12%. For 24 of bare vacancies, the root mean square difference was 5% in HSE06 and DD-PBE0, 10% in r²SCAN and 14% in HISS. ", "lab_check": "We found no measurement of single hops in a film, or of H⁻'s, so only H⁺'s long-range diffusion was tested. For H⁺ in crystalline In₂O₃, HSE06's diffusivity at 450 °C was 6 times the measured one, within our bar of 30 times, but its activation energy was 44% (0.21 eV) too high, which misses our bar of 25%. In amorphous InGaZnO₄, HSE06's diffusivity (a geometric mean of eight cells) was off from four measured ones by a factor of 12 (from the logarithms' root mean square), within the bar of 30, being about 12 times too low at 100 °C and 19 times too high at 400. Its activation energy was 54% (0.44 eV) over the slope through those four, which misses the bar of 25%, and the other methods' were 46 to 68% over. The search was widened after the first comparison, in which HSE06 had a factor of 14 and 61%. The four are from one study, by way of a later paper's figure, of films rich in H whose ratio we took to be 1:1:1, and don't lie on one line: deuterium's slope up to 200 °C is 0.89 eV, and H's from 300 °C is 1.29. In crystalline ZnO, where we set no bar as measured slopes disagree, HSE06's diffusivity at 300 °C was about 85 times two measured ones, which traps may lower. Models of films' anneals and transistors' drift that were built on like calculations have missed their tests against measurements.", "cell": {"atoms": "In42 Ga14 Zn14 O98", "side_Å": 13.04, "film's_density_g/cm³": 6.27}, "site": "cell 6, site 152, an O that was chosen at random, apart from its cell's others", "charges": [{"charge": "+1", "start": {"hydrogen_is": "a hydroxyl", "hydrogen": [{"nearest_O_Å": 0.984, "next_O_Å": 1.82, "between_those_O_Å": 2.74, "nearest_O's_metals": "Zn at 1.96 Å (4 O), Zn at 2.06 Å (4 O), In at 2.22 Å (6 O)", "Bader_charge_e": 0.61}]}, "search": "28 relaxations at neighbouring places, 49 NEBs and 60 saddles", "hops": [{"hop": "the proton moves to another O", "saddles_on_the_way": 2, "at_the_highest": "H turns on its O", "H_moves_Å": [3.21], "film's_change": {"furthest_move": "O by 0.90 Å", "move_over_0.5_Å": "2 O and 1 Zn", "bonds_made": "2 In–O and 1 Zn–O"}, "saddle": {"its_unstable_mode_moves_most": "H", "hydrogen": [{"nearest_O_Å": 0.975, "next_O_Å": 2.19, "between_those_O_Å": 2.92, "nearest_O's_metals": "Zn at 1.95 Å (4 O), In at 2.14 Å (6 O)", "Bader_charge_e": 0.59}], "atoms_within_3.5_Å_of_the_moving_H_xyz": "H 0.00 0.00 0.00; O -0.78 0.43 0.39; O 0.42 -0.56 -2.08; Zn -1.57 -1.25 1.01; O 1.81 1.47 -0.07; In -0.17 2.27 -0.51; O -0.47 -2.49 -0.14; O -1.63 1.62 -2.09; Zn -0.26 -2.34 -2.05; In 2.46 -0.87 -1.79; In -2.88 0.05 -1.60; O 2.78 -1.84 -0.02; O -3.23 -1.01 0.11", "imaginary_wavenumber_cm⁻¹": 342}, "end": {"hydrogen_is": "a hydroxyl", "hydrogen": [{"nearest_O_Å": 0.97, "next_O_Å": 2.21, "between_those_O_Å": 2.72, "nearest_O's_metals": "Zn at 2.13 Å (5 O), In at 2.20 Å (5 O), In at 2.31 Å (5 O)", "Bader_charge_e": 0.58}]}, "end_over_the_start_eV": {"r²SCAN": 0.02, "HSE06": 0.18, "DD-PBE0": 0.18, "HISS": 0.36, "HSE06, relaxed": 0.17}, "barrier_eV": {"r²SCAN": 0.67, "HSE06": 0.7, "DD-PBE0": 0.7, "HISS": 0.71, "HSE06, relaxed": 0.7}, "barrier's_range_across_methods": {"eV": 0.04, "percent_of_their_mean": 6}, "repeats": [{"method": "Exact exchange with RPA correlation in our DFT code, on r²SCAN's orbitals, with a screening cutoff of 200 eV and at the same k-point and structures. The program warns of so coarse a mesh, but in one InGaZnO₄ cell a 2×2×2 one moved a level and two barriers by under 0.01 eV (about 1% of a barrier).", "barrier_eV": 0.7}], "zero-point_change_eV": -0.04, "other_saddles_that_slow_it": [{"over_r²SCAN's_highest_eV": {"r²SCAN": 0.0, "HSE06": 0.1, "DD-PBE0": 0.11, "HISS": 0.26}, "imaginary_wavenumber_cm⁻¹": 732, "zero-point_change_eV": -0.16, "prefactor_THz": {"100 °C": 770.0, "250 °C": 250.0, "400 °C": 140.0}}], "rates": {"100 °C": {"prefactor_THz": 60.0, "log10_of_the_rate_per_second": {"r²SCAN": 4.7, "HSE06": 3.9, "DD-PBE0": 3.8, "HISS": 1.7, "HSE06, relaxed": 3.9}, "range_in_decades": 3.0, "H's_rate_over_D's": 1.6}, "250 °C": {"prefactor_THz": 56.0, "log10_of_the_rate_per_second": {"r²SCAN": 7.2, "HSE06": 6.5, "DD-PBE0": 6.4, "HISS": 5.0, "HSE06, relaxed": 6.6}, "range_in_decades": 2.2, "H's_rate_over_D's": 1.6}, "400 °C": {"prefactor_THz": 55.0, "log10_of_the_rate_per_second": {"r²SCAN": 8.6, "HSE06": 8.0, "DD-PBE0": 7.9, "HISS": 6.8, "HSE06, relaxed": 8.0}, "range_in_decades": 1.7, "H's_rate_over_D's": 1.6}}, "notes": ["Its rates, and H's over D's (in r²SCAN), count the other saddle given too, while the barrier and the prefactor beside them are those of r²SCAN's highest alone. A height over it is from single points at both saddles, as the search left them, with spin tested only at a narrow gap. Relaxed HSE06 takes HSE06's."]}, {"hop": "the proton moves to another O", "saddles_on_the_way": 2, "H_moves_Å": [1.91], "film's_change": {"furthest_move": "Zn by 0.92 Å", "move_over_0.5_Å": "1 Zn, 1 In and 1 O", "bonds_broken": "1 In–O and 1 Zn–O", "bonds_made": "2 In–O and 1 Zn–O"}, "saddle": {"its_unstable_mode_moves_most": "H", "hydrogen": [{"nearest_O_Å": 1.111, "next_O_Å": 1.33, "between_those_O_Å": 2.39, "nearest_O's_metals": "Zn at 1.95 Å (4 O), Zn at 2.02 Å (4 O), In at 2.13 Å (6 O)", "Bader_charge_e": 0.62}], "atoms_within_3.5_Å_of_the_moving_H_xyz": "H 0.00 0.00 0.00; O -0.32 -0.91 -0.55; O 0.40 1.25 0.17; In 0.57 0.16 -2.16; Zn -2.26 -0.59 -0.08; In 1.07 0.94 2.16; O 0.71 -1.10 2.30; Zn -0.57 -2.84 -0.42; O 2.62 -0.53 -1.62; O -2.45 -0.84 1.82; O -2.92 1.09 -0.63; In -0.21 3.15 -0.55; O -0.15 2.24 -2.49; O 3.01 1.19 1.30", "imaginary_wavenumber_cm⁻¹": 468}, "end": {"hydrogen_is": "a hydroxyl", "hydrogen": [{"nearest_O_Å": 0.985, "next_O_Å": 1.67, "between_those_O_Å": 2.66, "nearest_O's_metals": "In at 2.12 Å (5 O), In at 2.14 Å (6 O)", "Bader_charge_e": 0.6}]}, "end_over_the_start_eV": {"r²SCAN": 0.35, "HSE06": 0.36, "DD-PBE0": 0.37, "HISS": 0.4, "HSE06, relaxed": 0.38}, "barrier_eV": {"r²SCAN": 0.73, "HSE06": 0.75, "DD-PBE0": 0.75, "HISS": 0.81, "HSE06, relaxed": 0.75}, "barrier's_range_across_methods": {"eV": 0.07, "percent_of_their_mean": 10}, "zero-point_change_eV": -0.13, "rates": {"100 °C": {"prefactor_THz": 510.0, "log10_of_the_rate_per_second": {"r²SCAN": 4.8, "HSE06": 4.6, "DD-PBE0": 4.5, "HISS": 3.8, "HSE06, relaxed": 4.6}, "range_in_decades": 1.0, "H's_rate_over_D's": 3.2}, "250 °C": {"prefactor_THz": 190.0, "log10_of_the_rate_per_second": {"r²SCAN": 7.2, "HSE06": 7.1, "DD-PBE0": 7.0, "HISS": 6.5, "HSE06, relaxed": 7.0}, "range_in_decades": 0.7, "H's_rate_over_D's": 2.4}, "400 °C": {"prefactor_THz": 110.0, "log10_of_the_rate_per_second": {"r²SCAN": 8.6, "HSE06": 8.5, "DD-PBE0": 8.4, "HISS": 8.0, "HSE06, relaxed": 8.4}, "range_in_decades": 0.5, "H's_rate_over_D's": 2.0}}}, {"hop": "the proton moves to another O", "saddles_on_the_way": 3, "at_the_highest": "H turns on its O", "H_moves_Å": [3.32], "film's_change": {"furthest_move": "O by 0.97 Å", "move_over_0.5_Å": "2 O", "bonds_made": "2 In–O"}, "saddle": {"its_unstable_mode_moves_most": "H", "hydrogen": [{"nearest_O_Å": 0.973, "next_O_Å": 2.11, "between_those_O_Å": 2.8, "nearest_O's_metals": "Zn at 2.01 Å (4 O), Zn at 2.09 Å (4 O), In at 2.19 Å (6 O)", "Bader_charge_e": 0.55}], "atoms_within_3.5_Å_of_the_moving_H_xyz": "H 0.00 0.00 0.00; O 0.09 0.28 0.93; O -0.55 1.22 -1.63; Zn -0.45 -1.61 1.35; In 1.01 2.00 -0.08; O 1.42 -0.88 -1.68; In -1.96 -0.30 -1.38; O -2.11 -1.36 0.39; Zn -1.15 1.57 2.01; O 0.60 -2.84 0.22; O 2.92 1.10 0.30; Zn 0.79 -2.68 -1.69; O 0.44 2.81 1.92; In 1.17 0.61 -3.18", "imaginary_wavenumber_cm⁻¹": 202}, "end": {"hydrogen_is": "a hydroxyl", "hydrogen": [{"nearest_O_Å": 0.972, "next_O_Å": 2.14, "between_those_O_Å": 2.56, "nearest_O's_metals": "Zn at 1.97 Å (4 O), Zn at 2.18 Å (4 O), In at 2.34 Å (5 O)", "Bader_charge_e": 0.55}]}, "end_over_the_start_eV": {"r²SCAN": 0.26, "HSE06": 0.32, "DD-PBE0": 0.32, "HISS": 0.35, "HSE06, relaxed": 0.32}, "barrier_eV": {"r²SCAN": 0.84, "HSE06": 0.86, "DD-PBE0": 0.86, "HISS": 0.89, "HSE06, relaxed": 0.87}, "barrier's_range_across_methods": {"eV": 0.06, "percent_of_their_mean": 7}, "zero-point_change_eV": -0.03, "other_saddles_that_slow_it": [{"over_r²SCAN's_highest_eV": {"r²SCAN": -0.02, "HSE06": -0.02, "DD-PBE0": -0.02, "HISS": 0.03}, "imaginary_wavenumber_cm⁻¹": 830, "zero-point_change_eV": -0.12, "prefactor_THz": {"100 °C": 250.0, "250 °C": 86.0, "400 °C": 49.0}}], "rates": {"100 °C": {"prefactor_THz": 16.0, "log10_of_the_rate_per_second": {"r²SCAN": 1.9, "HSE06": 1.5, "DD-PBE0": 1.5, "HISS": 1.1, "HSE06, relaxed": 1.4}, "range_in_decades": 0.8, "H's_rate_over_D's": 1.3}, "250 °C": {"prefactor_THz": 15.0, "log10_of_the_rate_per_second": {"r²SCAN": 5.1, "HSE06": 4.8, "DD-PBE0": 4.8, "HISS": 4.4, "HSE06, relaxed": 4.7}, "range_in_decades": 0.6, "H's_rate_over_D's": 1.3}, "400 °C": {"prefactor_THz": 15.0, "log10_of_the_rate_per_second": {"r²SCAN": 6.8, "HSE06": 6.6, "DD-PBE0": 6.6, "HISS": 6.3, "HSE06, relaxed": 6.6}, "range_in_decades": 0.5, "H's_rate_over_D's": 1.3}}, "notes": ["Its rates, and H's over D's (in r²SCAN), count the other saddle given too, while the barrier and the prefactor beside them are those of r²SCAN's highest alone. A height over it is from single points at both saddles, as the search left them, with spin tested only at a narrow gap. Relaxed HSE06 takes HSE06's."]}]}, {"charge": "−1", "start": {"hydrogen_is": "H on metal", "hydrogen": [{"nearest_O_Å": 2.439, "its_metals": "Zn at 1.63 Å (3 O), In at 1.87 Å (5 O), In at 2.29 Å (5 O)", "Bader_charge_e": -0.46}]}, "search": "22 relaxations at neighbouring places, 15 NEBs and 19 saddles", "ionising": "It can give electrons to the conduction band, as it becomes a hydroxyl. In r²SCAN the lowest such way found has its top 0.86 eV over the start. That is only an upper bound, and has no rate, since the band lies well over its true edge at this k-point.", "hops": [{"hop": "H moves among the metals", "saddles_on_the_way": 2, "H_moves_Å": [3.53], "film's_change": {"furthest_move": "O by 0.73 Å", "move_over_0.5_Å": "2 O and 1 Zn"}, "saddle": {"its_unstable_mode_moves_most": "H", "hydrogen": [{"nearest_O_Å": 2.379, "its_metals": "Zn at 1.68 Å (3 O), Zn at 2.06 Å (4 O), Zn at 2.10 Å (4 O)", "Bader_charge_e": -0.44}], "atoms_within_3.5_Å_of_the_moving_H_xyz": "H 0.00 0.00 0.00; Zn 0.44 1.57 -0.40; Zn 1.07 -1.76 0.16; Zn -0.38 0.05 2.06; O -0.45 -1.86 1.42; O -0.07 0.98 -2.24; O 0.50 1.78 1.63; O 2.51 -0.56 0.81; O 0.09 -2.31 -1.62; Ga 0.24 -0.80 -2.78; In -2.44 -1.36 0.95; O -2.92 0.18 -0.47; In -2.27 1.15 -2.20; In 2.24 0.92 2.41", "imaginary_wavenumber_cm⁻¹": 139}, "end": {"hydrogen_is": "H on metal", "hydrogen": [{"nearest_O_Å": 2.431, "its_metals": "Zn at 1.73 Å (4 O), Zn at 1.74 Å (3 O)", "Bader_charge_e": -0.46}]}, "end_over_the_start_eV": {"r²SCAN": 0.53, "HSE06": 0.6, "DD-PBE0": 0.62, "HISS": 0.79}, "barrier_eV": {"r²SCAN": 0.71, "HSE06": 0.74, "DD-PBE0": 0.75, "HISS": 0.86, "HSE06, relaxed": 0.72}, "barrier's_range_across_methods": {"eV": 0.16, "percent_of_their_mean": 21}, "repeats": [{"method": "Exact exchange with RPA correlation in our DFT code, on r²SCAN's orbitals, with a screening cutoff of 200 eV and at the same k-point and structures. The program warns of so coarse a mesh, but in one InGaZnO₄ cell a 2×2×2 one moved a level and two barriers by under 0.01 eV (about 1% of a barrier).", "barrier_eV": 0.78}], "zero-point_change_eV": -0.06, "rates": {"100 °C": {"prefactor_THz": 45.0, "log10_of_the_rate_per_second": {"r²SCAN": 4.1, "HSE06": 3.7, "DD-PBE0": 3.5, "HISS": 2.0, "HSE06, relaxed": 4.0}, "range_in_decades": 2.1, "H's_rate_over_D's": 1.4}, "250 °C": {"prefactor_THz": 32.0, "log10_of_the_rate_per_second": {"r²SCAN": 6.7, "HSE06": 6.4, "DD-PBE0": 6.3, "HISS": 5.2, "HSE06, relaxed": 6.6}, "range_in_decades": 1.5, "H's_rate_over_D's": 1.3}, "400 °C": {"prefactor_THz": 27.0, "log10_of_the_rate_per_second": {"r²SCAN": 8.1, "HSE06": 7.9, "DD-PBE0": 7.8, "HISS": 7.0, "HSE06, relaxed": 8.1}, "range_in_decades": 1.2, "H's_rate_over_D's": 1.2}}, "notes": ["At the end, relaxing in HSE06 led to another structure, with a move of 0.5 Å, so that has no value."]}, {"hop": "from H on metal to a hydroxyl", "saddles_on_the_way": 1, "H_moves_Å": [1.83], "film's_change": {"furthest_move": "O by 0.62 Å", "move_over_0.5_Å": "1 O", "bonds_broken": "1 In–O", "bonds_made": "2 In–O"}, "saddle": {"its_unstable_mode_moves_most": "H", "hydrogen": [{"nearest_O_Å": 1.48, "its_metals": "In at 1.87 Å (4 O), Zn at 1.88 Å (3 O), In at 2.33 Å (6 O)", "Bader_charge_e": -0.11}], "atoms_within_3.5_Å_of_the_moving_H_xyz": "H 0.00 0.00 0.00; O -1.18 0.17 -0.88; In -0.26 1.13 1.47; Zn 1.65 -0.73 0.53; In -0.62 -1.83 -1.30; O 1.60 -1.98 -1.04; O 1.43 0.87 -2.28; O 0.74 2.81 0.43; O -1.18 -2.69 0.54; O 2.95 0.70 0.31; In -0.73 1.04 -2.78; O -2.27 1.84 1.35; In 2.30 2.20 -0.98; O -0.74 -0.11 3.30; O 2.09 -1.19 2.44", "imaginary_wavenumber_cm⁻¹": 1204}, "end": {"hydrogen_is": "a hydroxyl", "hydrogen": [{"nearest_O_Å": 0.975, "next_O_Å": 2.64, "between_those_O_Å": 3.03, "nearest_O's_metals": "In at 2.18 Å (6 O), In at 2.18 Å (6 O)", "Bader_charge_e": 0.49}], "trapped_electrons": {"of_the_highest_filled_level": "In with 4 O has 18% (and gains 0.67 e), Zn with 3 O has 14% (and gains 0.26 e)", "closest_of_those_metals": "In–Zn at 2.71 Å, against 3.56 in the perfect film"}}, "end_over_the_start_eV": {"r²SCAN": 0.04, "HSE06": -0.07, "DD-PBE0": -0.05, "HISS": 0.07, "HSE06, relaxed": -0.07}, "barrier_eV": {"r²SCAN": 0.98, "HSE06": 0.99, "DD-PBE0": 1.01, "HISS": 1.16, "HSE06, relaxed": 0.99}, "barrier's_range_across_methods": {"eV": 0.18, "percent_of_their_mean": 17}, "zero-point_change_eV": -0.08, "rates": {"100 °C": {"prefactor_THz": 320.0, "log10_of_the_rate_per_second": {"HSE06": 1.1, "DD-PBE0": 0.9, "HISS": -1.2, "HSE06, relaxed": 1.1}, "range_in_decades": 2.3, "H's_rate_over_D's": 3.7}, "250 °C": {"prefactor_THz": 110.0, "log10_of_the_rate_per_second": {"HSE06": 4.5, "DD-PBE0": 4.3, "HISS": 2.9, "HSE06, relaxed": 4.5}, "range_in_decades": 1.6, "H's_rate_over_D's": 2.2}, "400 °C": {"prefactor_THz": 74.0, "log10_of_the_rate_per_second": {"HSE06": 6.4, "DD-PBE0": 6.3, "HISS": 5.2, "HSE06, relaxed": 6.5}, "range_in_decades": 1.3, "H's_rate_over_D's": 1.8}}, "notes": ["At the saddle, in r²SCAN, the highest filled level lies over the conduction edge or within 0.3 eV of it, so in a larger cell the band may take its electrons.", "At the end, in r²SCAN, the highest filled level lies over the conduction edge or within 0.3 eV of it, so in a larger cell the band may take its electrons."]}]}], "note_on_the_runs": "A run of rough relaxations has up to four, with the time of all and the steps of the longest.", "run_times": ["rough r²SCAN relaxations of a search, in our DFT code, 14 runs (169 atoms): 131 to 591 s each on 8 vCPUs (AMD EPYC).", "rough r²SCAN bands, with their saddles and descents, in our DFT code, 64 runs (169 atoms): 114 to 2,636 s each on 8 vCPUs (AMD EPYC).", "r²SCAN saddle search and single point, in our DFT code, 6 runs (169 atoms): 279 to 420 s each on 8 vCPUs (AMD EPYC).", "single points in HSE06, DD-PBE0, HISS, with the search for lower states, in our DFT code, 10 runs (169 atoms): 39 to 121 s each on one H200.", "HSE06 saddle search and single point, in our DFT code, 5 runs (169 atoms): 30 to 45 s each on one H200.", "r²SCAN relaxation and single point, in our DFT code, 5 runs (169 atoms): 256 to 545 s each on 8 vCPUs (AMD EPYC, Intel Xeon).", "HSE06 relaxation and single point, in our DFT code, 5 runs (169 atoms): 26 to 34 s each on one H200.", "the whole cell's rough r²SCAN force constants, by finite differences, in our DFT code, 7 runs (169 atoms): 191 to 247 s each on one H200.", "single point with r²SCAN, then the RPA, in our DFT code, 4 runs (169 atoms): 95 to 104 s each on one H200.", "the whole cell's rough r²SCAN force constants, by finite differences, in our DFT code, 3 runs (169 atoms): 192 to 230 s each on one H100.", "single points in r²SCAN, HSE06, DD-PBE0, HISS, with the search for lower states, in our DFT code, 6 runs (169 atoms): 46 to 59 s each on one H100."]}